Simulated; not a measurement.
{"series": "[CH3][N]1[SiH]2[N]([CH3])[C]12[CH3]* → [CH3][N]1[Si]2[N]([CH3])[C]12[CH3]* + H*, on the clean faces of conductors", "what_changes": "the face", "about": "These values are gathered from the members' own records, and the series may have further members that aren't given here. A pair of members is compared in the methods that have both. The methods disagree on it if two put it in opposite orders, each by more than any stated margin, and it's otherwise too close to tell if one is within that margin. Signs are counted likewise. A percentage is null where the mean size is within the margin. Agreement between methods doesn't show that they're right.", "quantities": [{"quantity": "the reaction's energy, in eV", "methods_and_checks": ["Plane-wave PAW DFT. rev-vdW-DF2 made the structures and vibrations, from starts that learned potentials proposed, and r²SCAN+rVV10, optB88-vdW and RPBE are single points on those structures. optB88-vdW is close kin to rev-vdW-DF2, so their agreement shows little, and RPBE has no dispersion, so it binds large fragments too weakly. A star marks what is adsorbed. Each fragment is alone in its cell on a clean face, where a film that grows is crowded and rough. Energies are electronic, with no zero-point energy unless they say so. Against 9 binding energies of H, O and small molecules on Ru, Rh and Ir, derived from measurements, the mean absolute error was 0.33 eV (29% of the mean size) in rev-vdW-DF2, 0.49 (43%) in r²SCAN+rVV10, 0.33 (29%) in optB88-vdW and 0.29 (25%) in RPBE. In rev-vdW-DF2, all of them were too strong. RPBE's error is mostly that of NH₃ and two alkanes, which it binds too weakly or not at all. In rev-vdW-DF2, 7 differences between them of over 0.2 eV (0.61 on average) were 25% off, and 100% had the right sign. So rev-vdW-DF2 missed our pass mark (0.2 eV and 25%, with differences under 50% off and 85% right in sign). Trends between faces are barely tested. No measured case had a halogen, a precursor or a large ligand, or was on Mo or a compound."], "members": [{"member": "Co(0001)", "rev-vdW-DF2": -0.24, "r²SCAN+rVV10": -0.23, "optB88-vdW": -0.24, "RPBE": -0.26}, {"member": "Ir(111)", "note": "[CH3][N]1[SiH]2[N]([CH3])[C]12[CH3]* has a pose 0.17 eV lower in rev-vdW-DF2 that counts as broken, though its Si–C distance is only 2.44 Å, so its energy depends on where a bond is taken to end.", "rev-vdW-DF2": -0.81, "r²SCAN+rVV10": -0.88, "optB88-vdW": -0.79, "RPBE": -1.65}, {"member": "Ni(111)", "rev-vdW-DF2": -0.3, "r²SCAN+rVV10": -0.25, "optB88-vdW": -0.29, "RPBE": -0.31}, {"member": "NiSi(010)", "note": "[CH3][N]1[SiH]2[N]([CH3])[C]12[CH3]* has a pose 0.10 eV lower in rev-vdW-DF2 that counts as broken, though its Si–C distance is only 2.55 Å, so its energy depends on where a bond is taken to end.", "rev-vdW-DF2": 0.0, "r²SCAN+rVV10": 0.04, "optB88-vdW": -0.01, "RPBE": -0.72}], "agreement": {"margin": 0.05, "all methods but RPBE": {"on_each_member's_sign": {"agree": 3, "disagree": 0, "too_close_to_tell": 1}, "on_each_pair's_order": {"agree": 5, "disagree": 0, "too_close_to_tell": 1}}, "all methods": {"on_each_member's_sign": {"agree": 3, "disagree": 0, "too_close_to_tell": 1}, "on_each_pair's_order": {"agree": 3, "disagree": 2, "too_close_to_tell": 1}}, "r²SCAN+rVV10 against rev-vdW-DF2": {"on_each_member's_sign": {"agree": 3, "disagree": 0, "too_close_to_tell": 1}, "on_each_pair's_order": {"agree": 5, "disagree": 0, "too_close_to_tell": 1}, "mean_difference": 0.0075, "mean_absolute_difference_as_percent_of_the_mean_size": 12.6, "mean_absolute_difference_in_changes_between_members_as_percent_of_their_mean_size": 15.7}, "optB88-vdW against rev-vdW-DF2": {"on_each_member's_sign": {"agree": 3, "disagree": 0, "too_close_to_tell": 1}, "on_each_pair's_order": {"agree": 5, "disagree": 0, "too_close_to_tell": 1}, "mean_difference": 0.005, "mean_absolute_difference_as_percent_of_the_mean_size": 3.0, "mean_absolute_difference_in_changes_between_members_as_percent_of_their_mean_size": 4.0}, "RPBE against rev-vdW-DF2": {"on_each_member's_sign": {"agree": 3, "disagree": 0, "too_close_to_tell": 1}, "on_each_pair's_order": {"agree": 3, "disagree": 2, "too_close_to_tell": 1}, "mean_difference": -0.397, "mean_absolute_difference_as_percent_of_the_mean_size": 117.8, "mean_absolute_difference_in_changes_between_members_as_percent_of_their_mean_size": 128.1}}}, {"quantity": "the barrier, as the rise from the reactants to the highest of them, the top and the products, in eV", "methods_and_checks": ["Plane-wave PAW DFT. rev-vdW-DF2 made the structures and vibrations, from starts that learned potentials proposed, and r²SCAN+rVV10, optB88-vdW and RPBE are single points on those structures. optB88-vdW is close kin to rev-vdW-DF2, so their agreement shows little, and RPBE has no dispersion, so it binds large fragments too weakly. A star marks what is adsorbed. Each fragment is alone in its cell on a clean face, where a film that grows is crowded and rough. Energies are electronic, with no zero-point energy unless they say so. Against 15 barriers of small molecules on Ru, Rh, Ir and NiAl, derived from measurements (three are those of functionals that match molecular beams, one of them RPBE), the mean absolute error was 0.41 eV (46% of the mean size) in rev-vdW-DF2, 0.50 (55%) in r²SCAN+rVV10, 0.35 (39%) in optB88-vdW and 0.16 (18%) in RPBE. On average rev-vdW-DF2 put the 7 from the gas 0.56 eV (77%) too low, the 5 splittings on the surface 0.29 eV (31%) too low and the 3 recombinations 0.28 eV (22%) too high. In rev-vdW-DF2, 29 differences between them of over 0.2 eV (0.87 on average) were 58% off, and 86% had the right sign. So rev-vdW-DF2 missed our pass mark (0.2 eV and 25%, with differences under 50% off and 85% right in sign). RPBE met it. Trends between faces are barely tested. No measured case had a halogen, a precursor or a large ligand, or was on Mo or a silicide."], "members": [{"member": "Co(0001)", "note": "On PET-MAD the molecule broke as it landed in 99 of 112 tries, so it probably also has a faster way to split than this one.", "rev-vdW-DF2": 0.0, "r²SCAN+rVV10": 0.04, "optB88-vdW": 0.01, "RPBE": 0.01}, {"member": "Ir(111)", "note": "On the lowest proposed path DFT couldn't converge this step's saddle, so the barrier is only an estimate, which may be too high or too low. [CH3][N]1[SiH]2[N]([CH3])[C]12[CH3]* has a pose 0.17 eV lower in rev-vdW-DF2 that counts as broken, though its Si–C distance is only 2.44 Å, so its energy depends on where a bond is taken to end. On PET-MAD the molecule broke as it landed in 82 of 112 tries, so it probably also has a faster way to split than this one.", "r²SCAN+rVV10": 0.2, "optB88-vdW": 0.1, "RPBE": 0.0}, {"member": "Ni(111)", "note": "On PET-MAD the molecule broke as it landed in 69 of 112 tries, so it probably also has a faster way to split than this one.", "rev-vdW-DF2": 0.02, "r²SCAN+rVV10": 0.05, "optB88-vdW": 0.04, "RPBE": 0.02}, {"member": "NiSi(010)", "note": "[CH3][N]1[SiH]2[N]([CH3])[C]12[CH3]* has a pose 0.10 eV lower in rev-vdW-DF2 that counts as broken, though its Si–C distance is only 2.55 Å, so its energy depends on where a bond is taken to end. On PET-MAD the molecule broke as it landed in 22 of 112 tries, so it probably also has a faster way to split than this one.", "rev-vdW-DF2": 0.6, "r²SCAN+rVV10": 0.67, "optB88-vdW": 0.62, "RPBE": 0.0}]}]}